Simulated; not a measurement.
{"formula": "CdNi2AsO6", "space_group": "P1", "property": "effective masses", "method": {"name": "r²SCAN+U without spin–orbit coupling or phonons, as the bare bands' conductivity masses, averaged over each edge's carriers at 300 K", "program": "The DFT code and BoltzTraP2 26.3.1"}, "notes": ["A carrier's mass is the harmonic mean over directions.", "The distance to the next band is the least at one k-point, among the states within 0.1 eV of the edge.", "The moments are held in their order, which a real crystal may have lost at 300 K. Another order, even of nearly the same energy, can halve or double a heavy mass.", "Values are capped at 50 mₑ. A heavier mass is only rough, and the interpolation's noise can make it far too light.", "These masses can depend strongly on the U, and with the same U two codes differed by a quarter in one of our tests. Real carriers in such a crystal may hop as small polarons, which are left out.", "The remaining notes are on the crystal's structure and ground state.", "In our tests on oxides of divalent Mn or Ni, the gap in r²SCAN with a U was mostly too narrow, by up to 1.8 eV.", "r²SCAN+U can choose the wrong magnetic order, or give one to a crystal that really has none."], "caution": "Some of these results are doubtful; see the notes after them.", "values": {"electron_mass_mₑ": 7.7, "electron_masses_by_direction_mₑ": {"at 2° from a": 3.7, "at 3° from c": 9.6, "at 2° from the normal to the ac plane": "over 50"}, "electron_density_of_states_mass_mₑ": 15, "effective_density_of_conduction_states_at_300_K_per_cm3": 1.5e+21, "distance_to_the_next_conduction_band_of_its_spin_eV": 1.76, "hole_mass_mₑ": 5.2, "hole_masses_by_direction_mₑ": {"at 5° from the normal to the ac plane": 2.8, "at 3° from c": 5.7, "at 6° from a": 21}, "hole_density_of_states_mass_mₑ": 8.1, "effective_density_of_valence_states_at_300_K_per_cm3": 5.8e+20, "distance_to_the_next_valence_band_of_its_spin_eV": 0.36}, "structure": {"cell": {"a": 4.978, "b": 5.039, "c": 5.472, "alpha": 63.04, "beta": 89.95, "gamma": 61.6}, "sites": [["Cd", "1a", 0, 0, 0], ["Ni", "1a", 0.2782, 0.4518, 0.8308], ["Ni", "1a", 0.7886, 0.4223, 0.3792], ["As", "1a", 0.4754, 0.0483, 0.4279], ["O", "1a", 0.0909, 0.4762, 0.1796], ["O", "1a", 0.2283, 0.9282, 0.6293], ["O", "1a", 0.4342, 0.9362, 0.1605], ["O", "1a", 0.564, 0.2348, 0.6194], ["O", "1a", 0.6561, 0.2718, 0.1758], ["O", "1a", 0.8481, 0.6041, 0.6115]], "relaxed_in": "r²SCAN+U (U = 2.4 eV on Ni)", "starting_structure": "a calculated one from the Alexandria database"}, "ground_state": {"method": "r²SCAN+U", "program": "dft", "energy_above_hull_meV_per_atom": 73, "magnetic_order": "antiferromagnetic"}, "notes_on_the_results": {"notes": ["Electrons: 3.71 mₑ at 2° from a, 9.59 at 3° from c and 72 at 2° from the normal to the ac plane, with a harmonic mean of 7.74. Their density-of-states mass, with all bands and valleys, is 15.3 mₑ. At the edge's own wavevector, the next band of its spin lies 1.93 eV higher. Among the states within 0.1 eV of the edge, that vertical distance falls to about 1.76 eV.", "The gap of these bands, 0.76 eV, is well under HSE06's, 2.06, but HSE06 can overstate the gaps of such compounds, so either may be the nearer.", "The magnetic cell is twice as large as the crystal's primitive cell. That folds the bands, so the next band can be the same one, brought from another wavevector."], "on_the_method": {"known_error": "We have no test on magnets or on bands as narrow as its electrons' and holes', whose masses depend strongly on the functional and the U, and whose real carriers often hop as small polarons."}}, "run_times": {"this_property": ["r²SCAN+U single point with band energies, 6 runs (20 atoms, 192 k-points, spin-polarised): from 34 s (bands at 141 k-points) to 2.4 min (bands at 297 k-points) on 16 vCPUs, summing to 7.6 min.", "BoltzTraP2, band interpolation and Boltzmann transport (20 atoms, 6 bands, 432 irreducible k-points): 12 s on 4 vCPUs (AMD EPYC).", "Together these used 2.0 vCPU-hours."]}}